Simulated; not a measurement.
{"formula": "Fe2NiB", "space_group": "Pnma", "property": "orbital make-up of the electronic states", "method": {"name": "r²SCAN, with Löwdin's projections of the states", "program": "our DFT code", "known_error": "In our tests on 61 crystals, our DFT code and VASP agreed within 0.05 eV on a centre and 1 point on a share nine times in ten, but another choice of orbitals often changes a share by 10 to 60% of itself, and typically moves a centre by 0.1 eV, or by 0.3 for an early metal's d and 0.7 for a metal's p."}, "notes": ["Our DFT code projects the states on free atoms' orbitals, made orthogonal by Löwdin's method, and our own script averages over energy, so counts and shares are approximate.", "A shell's centre is the mean energy of the middle 80% of its filled states, over all its element's atoms, and its marks are the means around their 10% and 90% points. Its count includes its share of the bonds, so a formally empty shell has one too.", "Energies are from the Fermi level, and states are counted down to −12 eV, or −17 for B 2p. A shell may have gaps between its marks, so its centre is a mean and needn't be a level. Weight in a distant band can pull a mark far out, and the centre too.", "Densities of states are of both spins, and are converged to about 5%, except beside narrow peaks and in dips. Those at the Fermi level are averaged over about 0.1 eV, so beside a steep edge they take in its tail.", "The rest of the states lies in shells that aren't named, such as most elements' outer s, or in no orbital, as between the atoms. Most metals' empty p shells aren't projected on, so their neighbours' counts and shares take in part of that weight.", "The remaining notes are on the crystal's structure and ground state.", "A real form can lie above another if it is made at high pressure or temperature. DFT can also misrank two forms, as r²SCAN puts rutile above anatase, and hcp Co above bcc.", "r²SCAN puts the magnetic metals Cr, Fe and Co too low in energy beside many of their compounds, so one that has been made can seem unstable, most of all where that element is among its competing phases.", "r²SCAN can give a metal moments that are too large, or that the real one lacks, and can choose the wrong order."], "structure": {"cell": {"a": 5.316, "b": 6.586, "c": 4.466}, "sites": [["Fe", "8d", 0.1766, 0.0607, 0.1543], ["Ni", "4c", 0.0257, 0.25, 0.6296], ["B", "4c", 0.3733, 0.25, 0.4585]], "relaxed_in": "r²SCAN", "starting_structure": "a calculated one from the Materials Project"}, "values": {"filled_shells": {"Fe 3d": {"electrons_per_atom": 6.7, "centre_eV": -2.88, "lower_mark_eV": -5.2, "upper_mark_eV": -0.9}, "Ni 3d": {"electrons_per_atom": 8.8, "centre_eV": -2.42, "lower_mark_eV": -4.5, "upper_mark_eV": -0.9}, "B 2p": {"electrons_per_atom": 2.9, "centre_eV": -4.6, "lower_mark_eV": -6.7, "upper_mark_eV": -1.6}}, "states_at_the_fermi_level_per_eV_per_atom": 0.5, "mean_states_per_eV_per_atom_in_ranges_from_the_fermi_level": {"−1.5 to 0 eV": 0.91, "−0.3 to 0 eV": 0.51, "0 to 0.3 eV": 0.54, "0 to 1.5 eV": 0.64}, "shares_at_the_fermi_level_percent": {"Fe 3d": 60, "Ni 3d": 22, "B 2p": 10, "the rest": 9}, "states_at_the_fermi_level_per_eV_per_atom_of_its_element": {"Fe 3d": 0.59, "Ni 3d": 0.44, "B 2p": 0.19}}, "ground_state": {"method": "r²SCAN", "program": "our DFT code", "energy_above_hull_meV_per_atom": 72, "magnetic_order": "ferromagnetic"}, "notes_on_the_results": {"notes": ["Within 1.5 eV of the Fermi level the density of states, per eV and atom and averaged over about 0.1 eV, is highest (1.68) at the lower end of that range. Within 1.5 eV of the Fermi level it is lowest (0.45) at +0.65 eV.", "The remaining notes are on the crystal's structure and ground state.", "Another structure of this formula, one from the Materials Project in space group I-4, lies 11 meV per atom below the crystal."]}, "run_times": {"this_property": ["Our DFT code, r²SCAN single point with density of states (16 atoms, 336 k-points, 1,950-point k-mesh for the density of states, spin-polarised): 98 s on 16 vCPUs (AMD EPYC)."]}}